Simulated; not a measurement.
{"formula": "Nb2Rh9Ga", "space_group": "P4/mmm", "property": "Bader charges", "method": {"name": "r²SCAN, with Bader's analysis of the density", "program": "our DFT code", "known_error": "In our tests on over 100 crystals, our DFT code's and VASP's mean charges of an element differed by 0.01 e in the median, and by about 0.3 e at most, in perchlorates, where our DFT code's match a calculation with all the electrons."}, "notes": ["Sites are numbered by element in the order of the structure's list, and are given only where an element's atoms differ by 0.05 e or more.", "A Bader charge is not an oxidation state: in a salt it's usually smaller, and in an alloy it also counts how the atoms share the space.", "Our own script averages the atoms' charges, and gives any maximum of the density on a bond between two like atoms of a non-metal or metalloid to those atoms.", "Electrons between the atoms, as in an electride, count as an atom's unless the density has a maximum there."], "values": {"mean_charges_e": {"Nb": 1.51, "Rh": -0.41, "Ga": 0.65}, "charges_of_unlike_sites_e": {"Rh1": -0.26, "Rh2": -0.48, "Rh3": -0.47, "Rh4": -0.38}, "mean_basin_volumes_Å3": {"Nb": 11.8, "Rh": 15.1, "Ga": 11.2}}, "structure": {"cell": {"a": 3.861, "c": 11.475}, "sites": [["Nb", "2g", 0, 0, 0.3275], ["Rh", "1c", 0.5, 0.5, 0], ["Rh", "2e", 0, 0.5, 0.5], ["Rh", "2h", 0.5, 0.5, 0.3334], ["Rh", "4i", 0, 0.5, 0.1653], ["Ga", "1a", 0, 0, 0]], "relaxed_in": "r²SCAN", "starting_structure": "a calculated one from the Alexandria database"}, "ground_state": {"method": "r²SCAN", "program": "our DFT code", "energy_above_hull_meV_per_atom": 8, "magnetic_order": "none"}, "run_times": {"this_property": ["Our DFT code, r²SCAN single point with Bader charges (12 atoms, 486 k-points): 48 s on 4 vCPUs (Intel Xeon)."]}}